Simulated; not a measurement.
{"formula": "WFe4Ru", "space_group": "F-43m", "property": "magnetic moments under pressure", "method": {"name": "r²SCAN, from cells of slightly less and more volume with the shape and atoms relaxed, at 0 K", "program": "dft", "known_error": "In our tests of r²SCAN on three strongly magnetic metals, the net moment's fall with pressure was within 12% of the measured one in two of them, but three times too small in YFe₂, and in 29 crystals whose d ln m/d ln V was 1 or more, another meta-GGA found no magnetic order in half, and typically differed by a factor of two in the rest."}, "notes": ["The values leave out spin–orbit coupling.", "The remaining notes are on the crystal's structure and ground state.", "r²SCAN puts the magnetic metals Cr, Fe and Co too low in energy beside many of their compounds, so one that has been made can seem unstable, most of all where that element is among its competing phases.", "The magnetic orders were compared without spin–orbit coupling, which is strong on Ru, and can change which is lowest.", "r²SCAN can give a metal moments that are too large, or that the real one lacks, and can choose the wrong order."], "values": {"log_moment_slope_with_log_volume": 1.42, "hydrostatic_bulk_modulus_GPa": 203}, "structure": {"cell": {"a": 6.696}, "sites": [["W", "4a", 0, 0, 0], ["Fe", "16e", 0.625, 0.625, 0.625], ["Ru", "4c", 0.25, 0.25, 0.25]], "relaxed_in": "r²SCAN", "starting_structure": "a calculated one from the Alexandria database"}, "ground_state": {"method": "r²SCAN", "program": "dft", "energy_above_hull_meV_per_atom": 144, "magnetic_order": "ferrimagnetic"}, "notes_on_the_results": {"notes": ["With 2% less and more volume (steps of 0.02 in ln V), and the shape and atoms relaxed, in the same magnetic order, the pressure changes by +4.31 and −3.80 GPa, which is a bulk modulus of 203 GPa.", "The integral of the spin density's size, which is 2.07 μB per atom, changes by −2.75% when squeezed and by +2.92% when stretched, so d ln m/d ln V is 1.42. The net moment changes by −0.254 and +0.296 μB per formula unit."]}, "run_times": {"this_property": ["r²SCAN relaxation in a fixed cell, 3 runs (6 atoms, 11×11×11 k-mesh, spin-polarised): from 6 s to 9 s (both of those: 1 step) on 16 vCPUs, summing to 24 s."]}}